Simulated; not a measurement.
{"formula": "BaYRh4", "space_group": "F-43m", "property": "optical response and colour of a metal", "method": {"name": "r²SCAN", "program": "dft", "known_error": "In our tests on 21 metals, its reflectance near 633 nm missed the measured one by 4 percentage points in the median, but by 19 to 28 in copper, TiN and AuAl₂, and in an earlier test by 38 in VN."}, "notes": ["The spectrum is that of independent particles, without local fields or spin–orbit coupling. The free electrons' damping isn't calculated, but taken as 0.1 eV. The transitions between bands are smeared by 0.1 eV, and their lifetimes, which would smooth peaks and dips, are left out.", "A reflectance is a flat surface's at normal incidence, and the colour is that of its mirror reflection in daylight. They and ε are means over polarisations. The film is free-standing and has that mean ε, and the sunlight is AM1.5G. The sphere is far smaller than the wavelength, and a value for a range is a mean over photon energy. The dip is the lowest clear local minimum from 390 to 750 nm, and its place is only rough.", "The lowest plasmon is taken as the first energy at which ε₁ rises through zero with an ε₂ under 2, or under 5 if that zero is sharp. The strongest peak of energy loss can lie far higher. Over 8 eV ε₁ often grazes zero, so the plasmon can be many eV wide, and another zero could have counted. Its energy hasn't been tested against measurement."], "structure": {"cell": {"a": 7.664}, "sites": [["Ba", "4a", 0, 0, 0], ["Y", "4c", 0.25, 0.25, 0.25], ["Rh", "16e", 0.6245, 0.6245, 0.6245]], "relaxed_in": "r²SCAN", "starting_structure": "a calculated one from the Alexandria database"}, "values": {"unscreened_plasma_energy_of_free_electrons_eV": 4.27, "lowest_plasmon_eV": 8.82, "interband_onset_eV": null, "reflectance_percent": {"450 nm": 50, "550 nm": 55, "633 nm": 68, "650 nm": 68}, "permittivity_at_633_nm": {"ε1": -13, "ε2": 20}, "dip_in_reflectance": {"wavelength_nm": 480, "reflectance_percent": 47}, "interband_ε2": {"0.5 eV": 48, "0.75 eV": 61, "1 eV": 58, "1.25 eV": 42, "1.5 eV": 40, "2 eV": 18, "3 eV": 17, "5 eV": 7.5}, "plasmonic_quality_−ε1/ε2_at_633_nm": 0.63, "colour_CIELAB": {"L*": 80, "a*": 9, "b*": 8, "C*": 12}, "sunlight_absorbed_by_an_opaque_piece_percent": 36, "daylight_through_a_10_nm_film_percent": 29, "absorption_of_a_small_sphere_in_water_um2_per_um3": {"400 to 700 nm": 15, "700 to 1350 nm": 3.4}, "mean_interband_ε2_from_800_to_2500_nm": 50}, "ground_state": {"method": "r²SCAN", "program": "dft", "energy_above_hull_meV_per_atom": 79, "magnetic_order": "none"}, "notes_on_the_results": {"notes": ["The mean ε₁ first rises through zero at 0.63 eV, but with an ε₂ of 59 that is too damped to count as a plasmon. The lowest zero that is sharp, or has little loss, is the plasmon at 8.82 eV.", "Up to 8 eV, the mean ε₂ of the transitions between bands has local peaks of 61 at 0.8 eV and 17 at 3.1 eV. It is already over 1 at 0.3 eV, the lowest energy that is looked at, so no onset is given. A clear window, in which it stays under 1 just above the plasmon, is looked for only where the plasmon lies under 5 eV.", "Between 0.5 and 5 eV, a small sphere of it in water absorbs with its most prominent peak at 2.32 eV, where its cross-section for each volume is 20 μm² per μm³ and ε is −3.0 + 13i. By 5 eV that cross-section has risen further, to 70. The sphere's plasmon needs ε₁ near −3.5 and a small ε₂."]}, "run_times": {"this_property": ["r²SCAN single point with independent-particle optics (6 atoms, 8×8×8 k-mesh, 110 bands, k·p interpolation between the k-points): 57 s on 4 vCPUs (Intel Xeon)."]}}